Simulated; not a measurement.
{"formula": "Ba2ZrVS6", "space_group": "Fm-3m", "property": "magnetic ground state among collinear orders", "method": {"name": "r²SCAN", "program": "dft", "known_error": "On metals of V to Ni other than oxides and halides in our tests, it told rightly whether a magnet has a net moment or is an antiferromagnet in 82 of 96, made strong magnets' net moments 14% too large on average, and gave moments to 13 of 22 that have no magnetic order. Its competing phases and elements may have used any of our builds. Put on one zero, their energies agreed within 0.13 meV per atom in nine of ten, but about one magnetic run in fifty ended in another state."}, "notes": ["The moments are spins alone, and a site's is that within a sphere whose radius is about 0.4 of its atom's shortest bond.", "The polarisation is averaged over about 0.1 eV.", "Moments that are too large can reverse the polarisation's sign, as they do in iron.", "In our tests r²SCAN made most magnetic metals' net moments too large, a few by over half. A weak moment can be several times too large, and even a large one may not be real.", "Without a U, r²SCAN can turn an insulating sulfide or selenide with moments into a metal, as r²SCAN did GaV₄S₈ in our tests, though most such metals had no gap in HSE06 either."], "caution": "Some of these results are doubtful; see the notes after them.", "structure": {"cell": {"a": 9.768}, "sites": [["Ba", "8c", 0.25, 0.25, 0.25], ["Zr", "4a", 0, 0, 0], ["V", "4b", 0.5, 0.5, 0.5], ["S", "24e", 0.2573, 0, 0]], "relaxed_in": "r²SCAN", "starting_structure": "a calculated one from the Alexandria database"}, "values": {"magnetic_order": "ferromagnetic", "kind_of_order_is_decided_in_this_method": true, "net_moment_μB_per_formula_unit": 1.04, "magnetisation_T": 0.052, "site_moments_μB": {"V": 1.08, "S": -0.04}, "spin_polarisation_at_fermi_level_percent": 63, "list_of_orders_from_another_structure_or_filling": [{"order": "parallel spins", "energy_meV_per_magnetic_atom": 0}, {"order": "spins opposed in half of the V–V pairs at 6.91 Å", "energy_meV_per_magnetic_atom": 16.1}, {"order": "spins opposed in 2/3 of the V–V pairs at 6.91 Å", "energy_meV_per_magnetic_atom": 28}]}, "ground_state": {"method": "r²SCAN", "program": "dft", "energy_above_hull_meV_per_atom": 93}, "notes_on_the_results": {"notes": ["By their coarse meshes of k-points, the list's energies can be several meV off.", "The runs in the list of orders had another structure, spin state or filling of the orbitals than the ground state, so their energies don't measure the coupling of its spins.", "This is the lowest state found from 12 collinear starts. The list's distances and energies, per V, are from rougher runs with fewer k-points, on one structure close to the final one. With the two compared states relaxed and with the full k-points, the best other state lies 15.3 meV per V higher.", "Parallel spins gain 25 meV per V on leaving the crystal's symmetry, under which the electrons share a degenerate level's orbitals equally. That comes from filling some of those orbitals rather than others, together with the distortion, and mostly from the filling if the atoms hardly move.", "A distortion to a lower symmetry shifts atoms by up to 0.01 Å, which is averaged out in the structure that is given.", "The minority spin has a gap of 0.31 eV, with the Fermi level within 0.05 eV of its lower edge."]}}